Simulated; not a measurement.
{"formula": "Ag2InGaTe4", "space_group": "I-4", "property": "spin–orbit splittings at the band edges", "method": {"name": "r²SCAN with spin–orbit coupling", "program": "dft", "known_error": "In our tests on 11 semiconductors with no atom heavier than tellurium, r²SCAN's split-off energies were typically 5% under the measured ones (in Carrier and Wei, arXiv:cond-mat/0403409), while its gaps are usually too narrow, and its spin splittings have had only one test against measurement (Sakano et al., arXiv:1205.3005)."}, "notes": ["The bands, and so the gap, were made self-consistent with spin–orbit coupling, with no atom moved.", "Coordinates of k are in the reciprocal axes of the conventional cell.", "The remaining notes are on the crystal's structure and ground state.", "r²SCAN+rVV10 puts Cu's and Ag's filled d levels too high, so such a compound's gap is typically 0.6 to 1.1 eV too narrow, and can close.", "With spin–orbit coupling a gap in r²SCAN+rVV10 is usually too narrow, so it needn't be nearer the real one than the gap without."], "caution": "Some of these results are doubtful; see the notes after them.", "structure": {"cell": {"a": 6.4, "c": 12.415}, "sites": [["Ag", "2a", 0, 0, 0], ["Ag", "2c", 0, 0.5, 0.25], ["In", "2b", 0, 0, 0.5], ["Ga", "2d", 0, 0.5, 0.75], ["Te", "8g", 0.2373, 0.2573, 0.8697]], "relaxed_in": "r²SCAN+rVV10", "starting_structure": "a calculated one from the Materials Project"}, "values": {"r²SCAN_gap_without_the_coupling_eV": 0.71, "r²SCAN_gap_with_the_coupling_eV": 0.52, "valence_top_at": "near k = (0.01, 0, 0)", "conduction_bottom_at": "Γ", "valence_split_off_energy_eV": 0.66, "valence_spin_splitting_meV": 7, "valence_spin_splitting_coefficient_α_eV_Å": 0.31, "conduction_spin_splitting_meV": 0, "conduction_spin_splitting_coefficient_α_eV_Å": 0.09}, "measured": ["Measured on AgGa0.5In0.5Te2 (alloy, I-42d): band gap 1.16 eV (film, 295 K, optical absorption edge).", "Measured on AgGa0.5In0.5Te2 (alloy, I-42d): band gap 1.14 eV (film, optical absorption)."], "ground_state": {"method": "r²SCAN+rVV10", "program": "dft", "energy_above_hull_meV_per_atom": 2, "magnetic_order": "none"}, "notes_on_the_results": {"notes": ["r²SCAN's gap with the coupling, 0.52 eV, is well under HSE06's with spin–orbit coupling, 0.90, which can make the spin splittings many times too large.", "Without the coupling, the valence edge at Γ has three levels within 114 meV. With it, the second pair of levels there lies 74 meV lower than the first, and the third 707 meV lower. That fits one threefold level which the crystal field has split, with a split-off energy of 664 meV, though the levels' orbitals weren't examined.", "Without the coupling, the conduction edge isn't a threefold level that lies clear of the other bands, so it gets no split-off energy.", "Spins at the valence edge: the band's two branches lie 6.5 meV apart. The edge lies 0.010 Å⁻¹ from Γ, where time reversal makes them meet, and 1.4 meV higher than the band there. Near Γ they part by 2αk, with a linear coefficient α of 0.31 eV Å across [0 0 1] and next to nothing along it. The spins turn the opposite way to k as k goes round the point, in Dresselhaus's pattern. Their component along any one axis makes up at most 50% of their squared length, with each direction of k weighted by its splitting squared.", "Spins at the conduction edge: the band's two branches lie within 1 meV of each other. Near Γ they part by 2αk, with a linear coefficient α of 0.09 eV Å across [0 0 1] and next to nothing along it. The spins turn the opposite way to k as k goes round the point, in Dresselhaus's pattern. Their component along any one axis makes up at most 50% of their squared length, with each direction of k weighted by its splitting squared."]}, "run_times": {"this_property": ["r²SCAN single point, 2 runs (8 atoms): 5 s (36 k-points) and 11 s (144 k-points) on 4 vCPUs (AMD EPYC).", "r²SCAN single point with band energies, 2 runs (8 atoms, 5×5×5 k-mesh): 11 s (bands at 3 k-points) and 32 s (bands at 80 k-points) on 4 vCPUs (AMD EPYC).", "r²SCAN+SOC single point with band energies (8 atoms, 75 k-points, with a search for the band edges): 2.8 min on 16 vCPUs (AMD EPYC).", "Together these used 48 vCPU-minutes."]}}